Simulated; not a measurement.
{"series": "Guests making the same hops into vacancies of amorphous Ti₄₂Si₈N₅₀, in which only the guest changes", "guest": "Ag", "host": "amorphous Ti₄₂Si₈N₅₀", "what": "One Ag atom on a site of Ti, hopping into a vacancy of that site's element beside it. A real glass needn't diffuse by vacancies, which can close up, above all when it's warm.", "method": "Plane-wave PAW DFT in our DFT code, in neutral cells at the host's own lattice, with a Gaussian smearing of 0.1 eV and no vibrational terms. r²SCAN relaxed the atoms to about 0.025 eV/Å, and ran climbing-image elastic bands to 0.06, at the one k-point (¼, ¼, ¼) and without the program's default test that a top has only one unstable direction. Its energies are single points with a search for lower electronic states, on a shifted 2×2×2 mesh, with a smooth cutoff centred on 510 eV, and are extrapolated to no smearing. PBEsol and RPBE have the same structures, scaled to the host's volume in that functional, with no relaxation or search of their own, so a very low barrier can come out negative. They start from r²SCAN's state, or for a foreign guest from V to Ni afresh, with a moment on it.", "search": "The learned potential PET-MAD-S 1.6 tried 24 random vacancies, each with up to three of its nearest like atoms. 20 stayed open at both ends of a hop with a barrier, and each took its easiest such hop. r²SCAN ran 12 of them for the host's own atom, and these are among those that it confirmed. So they aren't a fair sample of all its sites, and probably favour that atom over a guest. A guest starts from that atom's band. The potential also relaxed three bowed paths for it, and r²SCAN ran the lowest that went another way, if that was about as low. Other neighbours' hops, and the vacancy's way back round the guest, weren't tried.", "definitions": "The substitution energy is that of exchanging a host atom for the guest, with both elements as reservoirs. It and the binding count from any lower state to which the host relaxed once its atom was put back (host_settled_by_eV). A vacancy's formation energy is against its own element too. The binding is positive where the guest makes the vacancy cheaper to form. The barrier is the path's top over its start. The activation over the host's own atom is the guest's barrier, less that atom's on the same hop and less the binding. An element's reference is its crystal, relaxed in each functional: face-centred cubic Ag; hexagonal close-packed Ti. A rate is (kT/h) exp(−barrier/kT), with that prefactor assumed, for a guest that is already at the start. It ignores the hop back, and so is no rate of diffusion. Neighbours lie within 0.45 Å of the sum of the two covalent radii. Charges and volumes are Bader's, and are null where the program warned of unstable basins at or beside the guest, and for Be, whose charges proved erratic. Moments are Hirshfeld's, and in a host that is otherwise no magnet a small one on the cell alone may be an artefact. atoms_near lists those within 3.6 Å of the guest, by their x, y and z from it in Å. band is at the one k-point, and gives each image's distance of the guest from its start in Å, and its energy in eV. Of the other bands, an unfinished one was usually stopped as too high, so its top is no saddle, and one to no well ends under 0.05 eV below its top. band's_warnings are the program's own codes. estimated_change_at_a_relaxed_volume_eV comes from the pressures and the bulk modulus, and isn't included in any value.", "lab_check": "This sort of host hasn't been checked. In metallic glasses, changes between guests in the main method's mean activation over the host's own atom missed those in measured activation energies of diffusion by 105% of their size.", "known_errors": "Sites differ, and one guest's barriers in one host scatter by a median 60% of their mean. A missed path leaves a barrier too high. Twice as many bowed paths from another seed moved 48 barriers by a mean of 0.000 eV (0.0% of their mean size). Going from the one k-point to the mesh moved 1309 barriers of voids and vacancies by a mean of 0.05 eV (5% of their mean size), and a 3×3×3 mesh then moved 16 voids' barriers by a mean of 0.02 eV (1% of their mean size). VASP's r²SCAN, on the same structures, differed from 23 barriers by a mean of 0.005 eV (0.5% of their mean size). The test of a top's order left 13 voids' barriers unchanged, 12 of them in metallic glasses. Three more, in trial cells of nitrides, gave no comparison, as the repeat found a lower start. No larger cell was tried.", "the_host": {"cells": "3 periodic cells with no surface, chosen from four or five for a low energy and no strong Bragg peak, though so small a cell can be partly ordered or demixed. Learned potentials quenched them from the melt (NEP89, under 1 GPa, at about 100 and 400 K/ps; PET-MAD-S 1.6 at about 200 K/ps), with springs to keep hot anions from pairing. The learned PET-MAD-S 1.6 annealed each briefly and kept whichever of 560 or more local disturbances, swaps of unlike atoms among them, lowered it, and r²SCAN relaxed it to about zero stress. Such a glass can still settle further, and a deposited film can be more porous, less pure or crystalline.", "atoms_in_a_cell": {"N": 60, "Si": 10, "Ti": 50}, "in_r²SCAN_without_spin": {"density_g_cm3": 4.37, "one_cell's_rough_bulk_modulus_GPa": 180, "states_at_the_Fermi_level_per_eV_and_atom": 0.34, "mean_Bader_charges_e": {"N": -1.82, "Si": 1.97, "Ti": 1.79}}}, "over_the_hops": {"on_Ti_sites": {"substitution_energy_eV": {"count": 4, "mean": {"r²SCAN": 3.7, "PBEsol": 3.79, "RPBE": 3.53}, "r²SCAN's_range": [2.93, 4.58], "r²SCAN's_standard_error": 0.35, "methods'_agreement_beyond_0.05_eV": {"on_each_member's_sign": {"agree": 4, "disagree": 0}, "on_each_pair's_order": {"agree": 6, "disagree": 0}}}, "binding_to_the_vacancy_eV": {"count": 2, "mean": {"r²SCAN": -0.33, "PBEsol": -0.31, "RPBE": -0.23}, "r²SCAN's_range": [-0.52, -0.14], "r²SCAN's_standard_error": 0.19, "methods'_agreement_beyond_0.05_eV": {"on_each_member's_sign": {"agree": 1, "disagree": 1}, "on_each_pair's_order": {"agree": 1, "disagree": 0}}}, "barrier_eV": {"count": 3, "mean": {"r²SCAN": 0.28, "PBEsol": 0.24, "RPBE": 0.25}, "r²SCAN's_range": [0.23, 0.37], "r²SCAN's_standard_error": 0.04, "methods'_agreement_beyond_0.05_eV": {"on_each_member's_sign": {"agree": 3, "disagree": 0}, "on_each_pair's_order": {"agree": 2, "disagree": 1}}}, "activation_over_the_host's_own_atom_eV": {"count": 2, "mean": {"r²SCAN": -0.43, "PBEsol": -0.49, "RPBE": -0.44}, "r²SCAN's_range": [-0.88, 0.02], "r²SCAN's_standard_error": 0.45, "methods'_agreement_beyond_0.05_eV": {"on_each_member's_sign": {"agree": 1, "disagree": 0, "too_close_to_tell": 1}, "on_each_pair's_order": {"agree": 1, "disagree": 0}}}}}, "hops": [{"hop": 1, "cell": 1, "between_sites_of": "Ti", "barrier_eV": {"r²SCAN": 0.37, "PBEsol": 0.33, "RPBE": 0.33}, "end_over_start_eV": {"r²SCAN": -0.01, "PBEsol": -0.04, "RPBE": -0.06}, "substitution_energy_eV": {"r²SCAN": 3.43, "PBEsol": 3.7, "RPBE": 3.34}, "binding_to_the_vacancy_eV": {"r²SCAN": -0.14, "PBEsol": 0.11, "RPBE": 0.01}, "activation_over_the_host's_own_atom_eV": {"r²SCAN": -0.88, "PBEsol": -1.19, "RPBE": -0.93}, "barrier_of_the_host's_own_atom_eV": {"r²SCAN": 1.4, "PBEsol": 1.41, "RPBE": 1.25}, "vacancy's_formation_energy_with_no_guest_eV": {"r²SCAN": 3.11, "PBEsol": 3.57, "RPBE": 2.77}, "log10_of_the_hop's_rate_per_s": {"100 °C": {"r²SCAN": 7.9, "PBEsol": 8.4, "RPBE": 8.4, "spread": 0.5}, "400 °C": {"r²SCAN": 10.4, "PBEsol": 10.7, "RPBE": 10.7, "spread": 0.3}}, "in_r²SCAN": {"with_no_vacancy": {"distance_from_the_site_Å": 0.4, "neighbours": {"N": {"count": 4, "shortest_Å": 2.13, "mean_Å": 2.28}, "Ti": {"count": 8, "shortest_Å": 2.85, "mean_Å": 3.05}}, "charge_e": 0.44, "volume_Å³": 15.7, "moment_μB": 0.0, "cell's_moment_μB": 0.6}, "at_the_start": {"neighbours": {"N": {"count": 4, "shortest_Å": 2.14, "mean_Å": 2.24}, "Ti": {"count": 7, "shortest_Å": 2.87, "mean_Å": 3.04}}, "charge_e": 0.47, "volume_Å³": 16.3, "moment_μB": 0.0, "cell's_moment_μB": 0.5, "atoms_near": "N -1.33 -1.28 1.09; N 2.01 -0.91 0.12; N -0.90 0.44 -1.98; N 0.39 1.83 1.46; Ti 2.51 0.35 -1.35; N 1.69 2.12 -1.14; Ti 1.46 -2.43 -0.93; Ti -1.14 0.03 2.81; Ti -2.97 -0.60 0.34; Ti 0.03 2.04 -2.29; Ti -1.23 -2.86 -0.10; Si 1.52 2.67 0.48; N 1.62 -1.10 -2.50; Ti -0.33 -1.06 -3.01; Si -1.16 2.63 1.48; N -1.48 2.89 -0.17; N -2.45 1.45 1.78; Ti 3.32 -0.26 1.27"}, "at_the_top": {"neighbours": {"N": {"count": 3, "shortest_Å": 2.06, "mean_Å": 2.19}, "Ti": {"count": 7, "shortest_Å": 2.72, "mean_Å": 3.14}}, "charge_e": 0.46, "volume_Å³": 17.1, "moment_μB": 0.0, "cell's_moment_μB": 0.4}, "moving_most_across_the_top": "the guest", "at_the_end": {"neighbours": {"N": {"count": 4, "shortest_Å": 2.15, "mean_Å": 2.3}, "Si": {"count": 1, "shortest_Å": 2.47, "mean_Å": 2.47}, "Ti": {"count": 8, "shortest_Å": 2.73, "mean_Å": 2.96}}, "charge_e": 0.13, "volume_Å³": 15.8, "moment_μB": 0.0}, "jump_Å": 2.6, "neighbours_left_behind": 6, "other_atoms_that_moved_over_1_Å": [], "band": [[0.0, 0.0], [0.0, 0.01], [0.1, -0.04], [0.9, 0.19], [1.7, 0.46], [2.5, 0.02], [2.6, 0.01]], "band's_warnings": ["neb_end_point"], "moved_with_spin": false, "rise_in_the_cell's_pressure_from_start_to_top_GPa": 0.12, "estimated_change_at_a_relaxed_volume_eV": {"barrier": 0.0}}}, {"hop": 2, "cell": 1, "between_sites_of": "Ti", "no_barrier": "The guest hardly rests at its start, as its path rises by under 0.05 eV, on the band or in the single points.", "no_binding": "The guest's places with and without the vacancy are 1.4 Å apart, so the difference between two sites might count as binding.", "doubts": ["Some of these results are doubtful; see the notes after them."], "substitution_energy_eV": {"r²SCAN": 3.85, "PBEsol": 3.88, "RPBE": 3.77}, "barrier_of_the_host's_own_atom_eV": {"r²SCAN": 1.17, "PBEsol": 1.16, "RPBE": 1.02}, "in_r²SCAN": {"with_no_vacancy": {"distance_from_the_site_Å": 0.7, "neighbours": {"N": {"count": 2, "shortest_Å": 2.21, "mean_Å": 2.21}, "Ti": {"count": 8, "shortest_Å": 2.54, "mean_Å": 2.88}}, "charge_e": -0.14, "volume_Å³": 18.4, "moment_μB": 0.0}, "at_the_start": {"neighbours": {"N": {"count": 2, "shortest_Å": 2.09, "mean_Å": 2.12}, "Si": {"count": 1, "shortest_Å": 2.47, "mean_Å": 2.47}, "Ti": {"count": 7, "shortest_Å": 2.61, "mean_Å": 3.07}}, "charge_e": 0.07, "volume_Å³": 18.7, "moment_μB": 0.0, "atoms_near": "N -0.43 1.73 -1.08; N -0.82 -1.77 0.91; Si 2.20 1.11 -0.12; Ti 1.61 -0.62 1.96; Ti -2.01 -1.71 -0.62; N -1.21 -0.99 -2.43; Ti -1.98 0.98 -2.06; Ti 0.48 -3.11 0.26; Ti -1.36 2.87 0.09; N 0.05 -0.72 3.11; N 2.53 1.24 1.66; N -1.85 1.99 1.81; N 1.53 -2.59 -1.52; Ti -1.66 0.24 2.93; N 1.76 0.27 -2.93; Ti 0.57 2.10 -2.65; N 2.16 -2.49 1.27"}}, "notes_on_the_results": {"doubts": ["At the start, a host atom lies over 1 Å from its place in the hop of the host's own atom."]}}, {"hop": 3, "cell": 2, "between_sites_of": "Ti", "no_binding": "The guest's places with and without the vacancy are 1.4 Å apart, so the difference between two sites might count as binding.", "doubts": ["At the start, the guest lies over 1 Å from its place in the hop of the host's own atom."], "barrier_eV": {"r²SCAN": 0.25, "PBEsol": 0.23, "RPBE": 0.18}, "end_over_start_eV": {"r²SCAN": 0.11, "PBEsol": 0.04, "RPBE": 0.02}, "substitution_energy_eV": {"r²SCAN": 4.58, "PBEsol": 4.64, "RPBE": 4.36}, "barrier_of_the_host's_own_atom_eV": {"r²SCAN": 0.87, "PBEsol": 0.89, "RPBE": 0.82}, "vacancy's_formation_energy_with_no_guest_eV": {"r²SCAN": 3.94, "PBEsol": 4.28, "RPBE": 3.41}, "log10_of_the_hop's_rate_per_s": {"100 °C": {"r²SCAN": 9.6, "PBEsol": 9.8, "RPBE": 10.4, "spread": 0.8}, "400 °C": {"r²SCAN": 11.3, "PBEsol": 11.4, "RPBE": 11.8, "spread": 0.5}}, "in_r²SCAN": {"with_no_vacancy": {"distance_from_the_site_Å": 0.5, "neighbours": {"N": {"count": 6, "shortest_Å": 2.27, "mean_Å": 2.47}, "Ti": {"count": 8, "shortest_Å": 2.76, "mean_Å": 3.09}}, "charge_e": 0.48, "volume_Å³": 16.2, "moment_μB": 0.0, "cell's_moment_μB": 1.0}, "at_the_start": {"neighbours": {"N": {"count": 3, "shortest_Å": 2.1, "mean_Å": 2.23}, "Ti": {"count": 7, "shortest_Å": 2.91, "mean_Å": 3.12}}, "charge_e": 0.5, "volume_Å³": 18.5, "moment_μB": 0.0, "atoms_near": "N 0.49 0.44 2.00; N 0.38 -0.87 -2.05; N -2.21 0.16 -0.69; N -1.00 -2.47 0.43; Ti 2.11 1.08 1.68; N 2.91 0.16 0.01; Ti -1.33 -0.32 -2.58; Ti 2.27 -0.99 -1.76; Ti -2.61 -1.61 -0.36; Ti 0.00 -2.82 -1.47; N 1.70 2.68 0.40; Ti 2.43 1.78 -1.14; N -1.15 2.50 1.73; N 1.89 -2.76 -0.78; Ti -0.92 1.16 3.17"}, "at_the_top": {"neighbours": {"N": {"count": 2, "shortest_Å": 2.08, "mean_Å": 2.14}, "Ti": {"count": 6, "shortest_Å": 2.95, "mean_Å": 3.19}}, "charge_e": 0.56, "volume_Å³": 18.7, "moment_μB": 0.0, "cell's_moment_μB": 0.7, "atoms_near": "N 0.36 1.45 1.44; N -1.27 -1.78 -0.21; N 0.15 -0.16 -2.63; N 1.98 -1.75 1.12; N 2.65 0.90 -0.68; N -2.44 0.88 -1.35; Ti 1.99 1.92 1.04; N 1.66 -2.06 -1.45; Ti -0.22 -2.12 -2.18; Si -2.07 -1.79 1.43; Ti -2.85 -0.86 -1.00; Ti 2.04 -0.27 -2.44; Ti 3.24 -1.05 -0.13; Ti -1.18 1.94 2.56; Ti -1.53 0.41 -3.18"}, "moving_most_across_the_top": "the guest", "at_the_end": {"neighbours": {"N": {"count": 3, "shortest_Å": 2.09, "mean_Å": 2.17}, "Si": {"count": 1, "shortest_Å": 2.85, "mean_Å": 2.85}, "Ti": {"count": 5, "shortest_Å": 2.92, "mean_Å": 3.25}}, "charge_e": 0.53, "volume_Å³": 18.4, "moment_μB": 0.0}, "jump_Å": 1.9, "neighbours_left_behind": 6, "other_atoms_that_moved_over_1_Å": [], "band": [[0.0, 0.0], [0.3, 0.04], [0.5, 0.12], [0.9, 0.24], [1.0, 0.25], [1.2, 0.23], [1.5, 0.17], [1.7, 0.11], [1.9, 0.1]], "other_bands'_tops_eV": ["0.25"], "moved_with_spin": false, "rise_in_the_cell's_pressure_from_start_to_top_GPa": 0.33, "estimated_change_at_a_relaxed_volume_eV": {"barrier": -0.01}}}, {"hop": 4, "cell": 3, "between_sites_of": "Ti", "doubts": ["Some of these results are doubtful; see the notes after them."], "barrier_eV": {"r²SCAN": 0.23, "PBEsol": 0.16, "RPBE": 0.25}, "end_over_start_eV": {"r²SCAN": -0.17, "PBEsol": -0.25, "RPBE": -0.12}, "substitution_energy_eV": {"r²SCAN": 2.93, "PBEsol": 2.94, "RPBE": 2.64}, "binding_to_the_vacancy_eV": {"r²SCAN": -0.52, "PBEsol": -0.73, "RPBE": -0.47}, "activation_over_the_host's_own_atom_eV": {"r²SCAN": 0.02, "PBEsol": 0.2, "RPBE": 0.04}, "barrier_of_the_host's_own_atom_eV": {"r²SCAN": 0.74, "PBEsol": 0.69, "RPBE": 0.67}, "vacancy's_formation_energy_with_no_guest_eV": {"r²SCAN": 3.92, "PBEsol": 4.15, "RPBE": 3.42}, "log10_of_the_hop's_rate_per_s": {"100 °C": {"r²SCAN": 9.8, "PBEsol": 10.7, "RPBE": 9.6, "spread": 1.1}, "400 °C": {"r²SCAN": 11.4, "PBEsol": 11.9, "RPBE": 11.3, "spread": 0.6}}, "host_settled_by_eV": {"r²SCAN": 0.02}, "in_r²SCAN": {"with_no_vacancy": {"distance_from_the_site_Å": 0.5, "neighbours": {"N": {"count": 2, "shortest_Å": 2.35, "mean_Å": 2.37}, "Si": {"count": 2, "shortest_Å": 2.44, "mean_Å": 2.6}, "Ti": {"count": 8, "shortest_Å": 3.08, "mean_Å": 3.3}}, "charge_e": 0.07, "volume_Å³": 18.7, "moment_μB": 0.0}, "at_the_start": {"neighbours": {"N": {"count": 2, "shortest_Å": 2.23, "mean_Å": 2.3}, "Si": {"count": 2, "shortest_Å": 2.42, "mean_Å": 2.66}, "Ti": {"count": 6, "shortest_Å": 3.18, "mean_Å": 3.26}}, "charge_e": 0.17, "volume_Å³": 18.6, "moment_μB": 0.0}, "at_the_top": {"neighbours": {"N": {"count": 4, "shortest_Å": 2.09, "mean_Å": 2.31}, "Ti": {"count": 4, "shortest_Å": 2.76, "mean_Å": 3.19}}, "charge_e": 0.57, "volume_Å³": 19.7, "moment_μB": 0.0, "atoms_near": "N 0.78 -1.90 -0.40; N -0.41 0.82 2.12; N 1.51 1.78 0.40; N -1.84 -0.63 -1.53; Ti -0.38 2.49 1.14; Si -2.62 -1.49 -0.29; N -2.58 -1.01 1.36; Ti -2.32 0.72 2.10; Ti 2.64 -1.97 -0.08; N 3.00 -0.37 -1.52; N -2.49 2.25 0.77; Ti 3.34 1.01 -0.04; Si 0.54 -3.34 -1.21; Ti 1.59 3.08 -0.95"}, "moving_most_across_the_top": "the guest", "at_the_end": {"neighbours": {"N": {"count": 3, "shortest_Å": 2.09, "mean_Å": 2.21}, "Ti": {"count": 4, "shortest_Å": 3.07, "mean_Å": 3.23}}, "charge_e": 0.55, "volume_Å³": 19.5, "moment_μB": 0.0}, "jump_Å": 3.25, "neighbours_left_behind": 8, "other_atoms_that_moved_over_1_Å": [], "band": [[0.0, 0.0], [0.1, 0.12], [0.1, 0.17], [0.3, 0.15], [1.0, 0.2], [1.2, 0.23], [1.6, 0.11], [1.9, -0.07], [2.4, -0.03], [2.9, -0.09], [3.2, -0.16]], "other_bands'_tops_eV": ["0.23"], "moved_with_spin": false, "rise_in_the_cell's_pressure_from_start_to_top_GPa": 0.15, "estimated_change_at_a_relaxed_volume_eV": {"barrier": -0.01}}, "notes_on_the_results": {"doubts": ["For the host's own atom: The motion across the top is chiefly that of other atoms, so the barrier of the hopping atom's own step may differ."]}}], "run_times": ["r²SCAN relaxations and elastic bands in our DFT code, for a hop into a vacancy, 6 runs (119 atoms): 28 to 47 s each on one H200.", "searches for lower electronic states, and single points in r²SCAN, PBEsol and RPBE, in our DFT code, 6 runs (119 to 120 atoms): 40 to 140 s each on one H200.", "a search for paths on the learned potential PET-MAD-S 1.6, 4 runs (119 atoms): 546 to 913 s each on 4 vCPUs (AMD EPYC).", "searches for lower electronic states, and single points in r²SCAN, PBEsol and RPBE, in our DFT code, 4 runs (119 to 120 atoms): 41 to 145 s each on one H100.", "r²SCAN relaxations in our DFT code, of a guest on the host's site, 4 runs (120 atoms): 169 to 242 s each on 8 vCPUs (AMD EPYC).", "searches for lower electronic states, and single points in r²SCAN, PBEsol and RPBE, in our DFT code, 6 runs (119 to 120 atoms): 589 to 2,146 s each on 16 vCPUs (AMD EPYC).", "r²SCAN relaxations and elastic bands in our DFT code, for a hop into a vacancy, 2 runs (119 atoms): 346 to 483 s each on 16 vCPUs (AMD EPYC).", "r²SCAN relaxation of an element's crystal in our DFT code, 2 runs (1 to 2 atoms): 8 to 12 s each on 8 vCPUs (AMD EPYC).", "PBEsol relaxation of an element's crystal in our DFT code, 2 runs (1 to 2 atoms): 6 to 8 s each on 8 vCPUs (AMD EPYC).", "RPBE relaxation of an element's crystal in our DFT code, 2 runs (1 to 2 atoms): 7 to 8 s each on 8 vCPUs (AMD EPYC)."]}